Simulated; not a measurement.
{"formula": "W10O29", "space_group": "P2/m", "property": "relaxed structure and formation energy", "method": {"name": "r²SCAN+U (U = 3 eV on W)", "program": "dft", "known_error": "On oxides and halides with a U in our tests, it missed measured formation enthalpies by 0.03 eV per atom and volumes by 1% on average. Its competing phases and elements may have used any of our builds. Put on one zero, their energies agreed within 0.13 meV per atom in nine of ten, but about one magnetic run in fifty ended in another state."}, "notes": ["The values with spin–orbit coupling rest on a further run, with no atom moved and the spins started along c. All the others leave it out.", "The hull is built from a list of measured and predicted phases of these elements, in the same method. Most of those were relaxed by a learned potential and then loosely by DFT, which in a few left the potential's cell as it was.", "The energies of the metals with a U, and of O₂, F₂ and Cl₂, each have a shift that is fitted to measured formation enthalpies.", "The states at the Fermi level are averaged over about 0.1 eV.", "A label such as W1 counts that element's sites, in the structure's order.", "The formation energy is relative to W's fitted energy and O₂'s fitted energy.", "Our list of phases has no other structure of this formula, so none was compared.", "The formation energy isn't corrected for spin–orbit coupling.", "r²SCAN+U can choose the wrong magnetic order, or give one to a crystal that really has none."], "caution": "Some of these results are doubtful; see the notes after them.", "values": {"formation_energy_eV_per_atom": -2.184, "energy_above_hull_meV_per_atom": 8, "band_gap_eV": 0.0, "states_at_fermi_level_per_eV_per_atom": 0.09, "unenhanced_sommerfeld_coefficient_mJ_per_K2_per_mol_of_atoms": 0.21, "density_g_per_cm3": 7.08, "volume_Å3_per_atom": 13.85, "magnetic_order": "ferromagnetic", "kind_of_order_is_decided_in_this_method": false, "net_moment_μB_per_formula_unit": 0.24, "band_gap_with_spin_orbit_eV": 0.0, "states_at_fermi_level_with_spin_orbit_per_eV_per_atom": 0.09, "dimensions_of_bonding": 3, "is_polar": false, "nearest_neighbours_Å": {"W–O": 1.75}, "neighbours": {"W1, W2, W3, W4, W6, W7, W8 and W9": "6 O at 1.78 to 2.12 Å [WO₆ octahedron, uneven bonds, angles 72 to 102°]", "W5": "6 O at 1.78 to 2.23 Å [WO₆ octahedron, uneven bonds, angles 72 to 107°]", "W10": "6 O (5 at 1.75 to 1.96 and 1 at 2.21 Å) [WO₆ octahedron, uneven bonds, angles 74 to 106°]", "O1, O2, O5, O7, O10, O13, O16, O18, O21, O22, O23, O24, O25, O26, O27, O28, O29 and O30": "2 W at 1.80 to 2.02 Å (165 to 180° apart)", "O3, O4, O8, O9, O11, O12, O15, O19 and O20": "2 W (1 at 1.75 to 1.79 and 1 at 2.03 to 2.12 Å) (166 to 177° apart)", "O6": "2 W at 1.80 and 2.09 Å (115° apart)", "O14": "3 W (1 at 1.90, 1 at 2.12 and 1 at 2.23 Å)", "O17": "3 W (1 at 1.96, 1 at 2.03 and 1 at 2.21 Å)"}, "shortest_distances_of_other_pairs_Å": {"W–W": 3.28}, "lowest_mixture_of_other_formulas": [{"formula": "WO3", "space_group": "Pbcn", "share_of_atoms": 0.59, "formation_energy_eV_per_atom": -2.2, "structure_is_from": "the Materials Project"}, {"formula": "W17O47", "space_group": "P2/m", "share_of_atoms": 0.41, "formation_energy_eV_per_atom": -2.182, "structure_is_from": "the Materials Project"}], "energy_above_that_mixture_meV_per_atom": 8}, "measured": ["Measured at an unlisted temperature: a = 12.100 Å, b = 3.780 Å, c = 23.400 Å and β = 95.00° (Arkiv foer Kemi 1, 513, 1949; COD 1538317). The relaxed volume is 1.3% larger. In the measured cell, the relaxed fractional coordinates put every atom within 0.29 Å of its measured place. One W atom's nearest neighbours in the measured crystal include O at 1.88 Å, and in the relaxed one those two lie 2.12 Å apart.", "Measured: density 7.16 g/cm³ (β, theoretical (X-ray) density).", "Measured: density 7.16 g/cm³ (monoclinic, X-ray density).", "Measured: density 7.16 g/cm³ (β-tungsten oxide (WO2.9), monoclinic, X-ray).", "Measured: formation enthalpy -16200 kJ/mol for W20O58 (monoclinic).", "Measured: volume 13.67 Å³/atom (diffraction)."], "structure": {"cell": {"a": 12.139, "b": 3.775, "c": 23.65, "beta": 94.77}, "sites": [["W", "2m", 0.0115, 0, 0.8232], ["W", "2m", 0.1155, 0, 0.3299], ["W", "2m", 0.1424, 0, 0.9731], ["W", "2m", 0.176, 0, 0.619], ["W", "2m", 0.2358, 0, 0.4861], ["W", "2m", 0.276, 0, 0.1225], ["W", "2m", 0.3037, 0, 0.7732], ["W", "2m", 0.4028, 0, 0.2755], ["W", "2m", 0.4325, 0, 0.9255], ["W", "2m", 0.4747, 0, 0.5682], ["O", "1a", 0, 0, 0], ["O", "1d", 0.5, 0, 0], ["O", "2m", 0.0371, 0, 0.6381], ["O", "2m", 0.0507, 0, 0.2591], ["O", "2m", 0.081, 0, 0.8954], ["O", "2m", 0.1254, 0, 0.5322], ["O", "2m", 0.1263, 0, 0.1537], ["O", "2m", 0.1629, 0, 0.7907], ["O", "2m", 0.1719, 0, 0.4158], ["O", "2m", 0.2098, 0, 0.0505], ["O", "2m", 0.252, 0, 0.687], ["O", "2m", 0.2562, 0, 0.3124], ["O", "2m", 0.2908, 0, 0.9483], ["O", "2m", 0.3197, 0, 0.5735], ["O", "2m", 0.3346, 0, 0.2061], ["O", "2m", 0.3689, 0, 0.8446], ["O", "2m", 0.4012, 0, 0.4795], ["O", "2m", 0.4178, 0, 0.1028], ["O", "2m", 0.4576, 0, 0.7429], ["O", "2m", 0.4657, 0, 0.3618], ["O", "2n", 0.0209, 0.5, 0.8172], ["O", "2n", 0.1077, 0.5, 0.3385], ["O", "2n", 0.1445, 0.5, 0.9729], ["O", "2n", 0.1822, 0.5, 0.6108], ["O", "2n", 0.2517, 0.5, 0.488], ["O", "2n", 0.2699, 0.5, 0.129], ["O", "2n", 0.3122, 0.5, 0.7651], ["O", "2n", 0.3964, 0.5, 0.2854], ["O", "2n", 0.4374, 0.5, 0.9221], ["O", "2n", 0.4725, 0.5, 0.5625]], "relaxed_in": "r²SCAN+U (U = 3 eV on W)", "before_relaxation": {"source": "a measured one from the Crystallography Open Database", "space_group": "P2/m", "cell": {"a": 12.1, "b": 3.78, "c": 23.4, "beta": 95}, "sites": [["W", "2m", 0.019, 0, 0.822], ["W", "2m", 0.11, 0, 0.331], ["W", "2m", 0.147, 0, 0.974], ["W", "2m", 0.178, 0, 0.618], ["W", "2m", 0.24, 0, 0.483], ["W", "2m", 0.273, 0, 0.128], ["W", "2m", 0.308, 0, 0.771], ["W", "2m", 0.403, 0, 0.28], ["W", "2m", 0.437, 0, 0.923], ["W", "2m", 0.47, 0, 0.568], ["O", "1a", 0, 0, 0], ["O", "1d", 0.5, 0, 0], ["O", "2m", 0.034, 0, 0.643], ["O", "2m", 0.046, 0, 0.255], ["O", "2m", 0.083, 0, 0.898], ["O", "2m", 0.105, 0, 0.525], ["O", "2m", 0.127, 0, 0.153], ["O", "2m", 0.163, 0, 0.796], ["O", "2m", 0.175, 0, 0.407], ["O", "2m", 0.21, 0, 0.051], ["O", "2m", 0.243, 0, 0.694], ["O", "2m", 0.257, 0, 0.306], ["O", "2m", 0.292, 0, 0.948], ["O", "2m", 0.313, 0, 0.578], ["O", "2m", 0.338, 0, 0.204], ["O", "2m", 0.372, 0, 0.847], ["O", "2m", 0.4, 0, 0.474], ["O", "2m", 0.418, 0, 0.103], ["O", "2m", 0.452, 0, 0.745], ["O", "2m", 0.467, 0, 0.356], ["O", "2n", 0.019, 0.5, 0.822], ["O", "2n", 0.11, 0.5, 0.331], ["O", "2n", 0.147, 0.5, 0.974], ["O", "2n", 0.178, 0.5, 0.618], ["O", "2n", 0.24, 0.5, 0.483], ["O", "2n", 0.273, 0.5, 0.128], ["O", "2n", 0.308, 0.5, 0.771], ["O", "2n", 0.403, 0.5, 0.28], ["O", "2n", 0.437, 0.5, 0.923], ["O", "2n", 0.47, 0.5, 0.568]]}}, "notes_on_the_results": {"notes": ["DFT reaches this structure both by itself and after a learned potential has taken the relaxation's first steps. No distortion of lower symmetry was looked for, except any that an order of spins or orbitals brings, so the crystal may be unstable against one.", "Through its 6 O, each W shares edges with 0 to 2 W, and corners with 4 to 6 W (W–O–W 149 to 180°).", "The relaxed crystal is itself among the listed phases, one from the Materials Project, and the Materials Project or the COD lists a sample in its space group.", "The magnetic order is undecided, since the lowest states are too close to rank with confidence.", "Occupations of the d shells' natural orbitals, out of 1 for each spin, with U = 3 eV on W: W1, 0.38, 0.37, 0.36 × 2, 0.32 in both spins; W2, 0.38, 0.37, 0.36, 0.34, 0.33 in both spins; W3, 0.40, 0.37 × 2, 0.35, 0.33 in both spins; W4, majority 0.38 × 2, 0.37, 0.34 × 2 and minority 0.38, 0.37, 0.34 × 2, 0.32. Other sites are left out.", "The electrons with a U may settle in several states, and this is the lowest that a search found in this cell.", "Its Fermi level lies about 0.6 eV above a gap of about 1.4 eV, with 4 electrons between them for every 78 atoms.", "The crystal comes out as a metal with its U, which suits insulators: a U favours moments, and an order of charges or orbitals that would open a gap can be missed."]}, "run_times": {"relaxation_and_ground_state": ["The learned potential PET-MAD, first guess at the structure, which DFT may not use (78 atoms): 38 s on 4 vCPUs (AMD EPYC).", "r²SCAN+U single point, 31 runs: from 16 s (78 atoms, 16 k-points, light settings) to 7.3 min (156 atoms, 60 k-points, spin-polarised) on 16 vCPUs (AMD EPYC), summing to 50 min.", "r²SCAN+U search for the lowest filling of the orbitals, 3 runs (78 atoms, 4 k-points, spin-polarised, light settings): 50 s to 6.2 min each on 16 vCPUs (AMD EPYC), summing to 9.8 min.", "r²SCAN+U relaxation, 9 runs: from 91 s (78 atoms, 42 k-points, spin-polarised, 2 steps) to 22 min (156 atoms, 60 k-points, spin-polarised, 9 steps) on 16 vCPUs (AMD EPYC), summing to 67 min.", "r²SCAN+U single point (78 atoms, 10 k-points, spin-polarised): 2.6 min on 16 vCPUs (AMD EPYC).", "r²SCAN+U single point with band energies (78 atoms, 120 k-points, bands at 98 k-points, spin-polarised): 5.8 min on 16 vCPUs (AMD EPYC).", "r²SCAN+U single point with density of states (78 atoms, 24 k-points, 192-point k-mesh for the density of states, spin-polarised): 3.0 min on 16 vCPUs (AMD EPYC).", "r²SCAN+U+SOC single point with density of states (78 atoms, 24 k-points, 192-point k-mesh for the density of states): 78 min on 32 vCPUs (AMD EPYC).", "Together these used 78 vCPU-hours."]}}